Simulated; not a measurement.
{"formula": "TaNbO5", "space_group": "Cc", "property": "surface energy and band edges", "of": {"face": "(1 1 -2)", "terminations": ["O, with O at 0.62 Å and O at 1.06 Å beneath it as cut", "O, with O at 0.54 Å, O at 0.63 Å and Nb at 1.15 Å beneath it as cut"]}, "method": {"name": "r²SCAN on a slab", "program": "dft"}, "notes": ["The cut parts a slightly buckled plane of atoms, and a face that ends in the whole plane can have very different values.", "The cut breaks 5.4 Ta–O (1.89 to 2.17 Å) and 1.8 Nb–O (1.88 Å) bonds per nm², for the two new faces together.", "The slab's two sides differ, so its energy and stress are their means, and any pair of numbers is in the order of the terminations.", "The slab is bare and stoichiometric. A learned potential (PET-OMat) chose its cut.", "The values leave out spin–orbit coupling.", "The remaining notes are on the crystal's structure and ground state.", "Another structure of this formula, one from our own calculations in space group P-1, lies 47 meV per atom below the crystal.", "In a wide-gap oxide of Ti, V, Nb, Ta, Mo or W, the gap in r²SCAN is typically 0 to 15% below the measured edge of absorption, by our tests."], "caution": "Some of these results are doubtful; see the notes after them.", "values": {"mean_surface_energy_J_per_m2": null, "ionisation_energy_eV": null, "electron_affinity_eV": null}, "structure": {"cell": {"a": 8.301, "b": 6.425, "c": 7.726, "beta": 117.77}, "sites": [["Ta", "4a", 0, 0.0145, 0], ["Nb", "4a", 0.0032, 0.4426, 0.3179], ["O", "4a", 0.0026, 0.0965, 0.2367], ["O", "4a", 0.0305, 0.2961, 0.9322], ["O", "4a", 0.2405, 0.4505, 0.3386], ["O", "4a", 0.2679, 0.0347, 0.6163], ["O", "4a", 0.4852, 0.2049, 0.0181]], "relaxed_in": "r²SCAN", "starting_structure": "a calculated one from the Alexandria database", "slab": {"atoms": 168, "thickness_A": 19.9, "surface_cell": {"a": 10.49, "b": 10.5, "gamma": 88.8}}}, "ground_state": {"method": "r²SCAN", "program": "dft", "energy_above_hull_meV_per_atom": 50, "magnetic_order": "none"}, "notes_on_the_results": {"notes": ["As cut, the slab has an electric field inside, from a polar cut or from charge that passes between its sides, and it wasn't relaxed. Another termination of this face needn't have one. Such a field tilts a slab's levels, and makes its energy depend on its thickness. So its figures are unreliable, and none is given as a value."], "on_the_method": {"known_error": "None applies, since it gives no value."}}, "run_times": {"this_property": ["The learned potential PET-OMat, first guess at the structure, which DFT may not use (14 atoms): 8 s on 4 vCPUs (AMD EPYC).", "The learned potential PET-OMat, screening and relaxations of candidate slabs, 5 runs (at most 128 atoms): from 2.7 min (1 face) to 11 min (14 faces) on 16 vCPUs (AMD EPYC), summing to 24 min.", "r²SCAN relaxation in a fixed cell, 6 runs (cell with vacuum): from 44 s (42 atoms, 9 k-points, 10 steps) to 1.7 min (42 atoms, 9 k-points, 8 steps) on 16 vCPUs (Intel Xeon), summing to 7.5 min.", "r²SCAN single point, 18 runs: from 10 s (28 atoms, 32 k-points) to 9.8 min (168 atoms, 36 k-points, cell with vacuum) on 16 vCPUs, summing to 36 min.", "r²SCAN single point, 6 runs: from 20 s (14 atoms, 4×4×4 k-mesh) to 58 s (56 atoms, 4 k-points, cell with vacuum) on 4 vCPUs (Intel Xeon), summing to 3.5 min.", "r²SCAN single point with band energies, 3 runs (bands at 20 k-points, cell with vacuum): from 80 s (70 atoms, 12 k-points) to 2.3 min (84 atoms, 9 k-points) on 16 vCPUs (Intel Xeon), summing to 5.3 min.", "r²SCAN single point with band energies, 2 runs (14 atoms, bands at 1 k-point): 20 s (32 k-points) and 22 s (45 k-points) on 4 vCPUs (Intel Xeon).", "HSE06 single point with band energies (14 atoms, 32 k-points, bands at 2 k-points): 21 s on 16 vCPUs (Intel Xeon).", "HSE06 single point, 2 runs (4 k-points, cell with vacuum): 64 s (42 atoms) and 87 s (56 atoms) on 16 vCPUs (Intel Xeon).", "Together these used 21 vCPU-hours.", "These runs were for 6 cuts of its faces together."]}}